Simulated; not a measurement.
{"formula": "Sr2YMnS5", "space_group": "Cmc2_1", "property": "dielectric response", "method": {"name": "r²SCAN+U (U = 1.7 eV on Mn) finite displacements for the vibrations and the Born charges, by forces and Berry phases, and PBEsol+U (U = 3.9 eV on Mn) perturbation theory for the electronic permittivity, at 0 K, in its magnetic order and averaged over that order's domains", "program": "dft", "known_error": "In our tests on magnetic insulators, nearly all with a U, PBEsol's electronic permittivity on its own structures was typically 17% above the measured one (17 crystals, whose mean errors ran from 5 to 40%), and in CrN, where it stood in as it does here, both permittivities were about 35% above those of one measured film."}, "notes": ["The remaining notes are on the crystal's structure and ground state.", "r²SCAN can choose the wrong magnetic order, or give one to a crystal that really has none."], "caution": "Some of these results are doubtful; see the notes after them.", "values": {"static_permittivity": null, "electronic_permittivity": null, "ionic_permittivity": null, "refractive_index": null, "principal_refractive_indices": null, "birefringence": null, "reflectance_below_the_gap": null, "electronic_polarisability_Å3_per_formula_unit": null, "static_permittivity_tensor": null, "electronic_permittivity_tensor": null, "born_charges_e": null, "infrared_active_frequencies_cm-1": null, "permittivity_that_each_adds": null, "other_optical_frequencies_cm-1": null, "highest_polar_longitudinal_frequency_cm-1": null}, "structure": {"cell": {"a": 4.057, "b": 17.403, "c": 12.193}, "sites": [["Sr", "4a", 0, 0.1199, 0], ["Sr", "4a", 0, 0.1245, 0.3509], ["Y", "4a", 0, 0.1998, 0.6593], ["Mn", "4a", 0, 0.4468, 0.2518], ["S", "4a", 0, 0.0324, 0.6676], ["S", "4a", 0, 0.3038, 0.0125], ["S", "4a", 0, 0.3185, 0.3159], ["S", "4a", 0, 0.3497, 0.6748], ["S", "4a", 0, 0.4993, 0.9159]], "relaxed_in": "r²SCAN", "starting_structure": "a calculated one from the Alexandria database"}, "ground_state": {"method": "r²SCAN", "program": "dft", "energy_above_hull_meV_per_atom": 60, "magnetic_order": "antiferromagnetic"}, "notes_on_the_results": {"notes": ["Those differ slightly, which adds to the error of any difference between the runs, and can by itself fail a check.", "In r²SCAN the gap is under 0.3 eV, so the crystal was relaxed again in r²SCAN+U, with a U of 1.7 eV on Mn. These results are for that crystal, and the structure that is given is the one from which it began. The new cell is 1.7% smaller, and its gap on the k-mesh is 0.35 eV.", "The numbers that follow are only as calculated, and are too unsure to count as results. In PBEsol+U the gap is only 0.08 eV, under our limit of 0.1 eV, below which the response to a field may not be converged.", "Perturbation theory here doesn't take r²SCAN with spin, so the electronic permittivity is PBEsol+U's, on the same structure. HSE06 gave no electronic permittivity. One of its runs stopped before its end. So PBEsol stood in for HSE06, with a U of 3.9 eV on Mn. In our tests PBEsol+U's value was 8 to 34% above HSE06's in seven magnets, and 81% in one with a narrow gap, so it doesn't compare well with another crystal's in HSE06.", "Electronic permittivity ε∞, with the ions held: 10.79 along a, 15.16 along b and 17.51 along c, with a mean of 14.49. Well below the gap and above the vibrations, the mean gives a refractive index of 3.806, and the birefringence is 0.899.", "Born charges in e, as means over directions, with their range over an element's sites: Sr +2.52 to +2.61, Y +4.03, Mn +2.21, S −2.74 to −1.46.", "Static permittivity, with the ions free and the cell held: 19.1 along a, 26.4 along b and 27.8 along c, with a mean of 24.5. Of the 9.97 that the ions add to the mean permittivity, 1.69 comes from the vibration at 107 cm⁻¹ (kinetic energy 46% Sr, 29% S and 18% Mn), 1.64 from that at 207 cm⁻¹ (74% S) and 1.47 from that at 211 cm⁻¹ (67% S, 20% Mn and 12% Sr). The lowest vibration that adds 0.1 or more is at 60 cm⁻¹ (32% S, 29% Y, 22% Sr and 18% Mn), and adds 0.60. The polar vibrations' mean frequency, weighted by what each adds and taken over inverse squares, is 130 cm⁻¹.", "Optical vibrations at Γ, without the longitudinal shift, run from 49 to 327 cm⁻¹, and number 51. The lowest optical vibration's kinetic energy is 45% Sr, 28% S and 20% Y, and the highest one's 64% S and 34% Mn. With the field that a long polar wave brings, the highest frequency in any direction is 327 cm⁻¹.", "A comparison in PBEsol, with a U of 3.9 eV on Mn, on the crystal relaxed again, gave no result. In PBEsol+U the crystal has no gap, so it screens a steady field completely. That relaxation, and any run in PBEsol with phonons or Berry phases, count in this record's times, but not in its values.", "The remaining notes are on the crystal's structure and ground state.", "Against the structure on which the magnetic orders were first compared, the lowest one's relaxation strains the crystal by up to 1.3% and shifts atoms by up to 0.14 Å.", "Calculated moments can open a gap as narrow as this crystal's in one that is really a metal, as r²SCAN's do in TaSe₂, though a real gap may also be wider."]}, "run_times": {"this_property": ["r²SCAN+U single point, 4 runs (36 atoms, spin-polarised): from 20 s (12 k-points) to 76 s (64 k-points) on 16 vCPUs, summing to 2.8 min.", "r²SCAN+U search for the lowest filling of the orbitals (36 atoms, 4 k-points, spin-polarised, light settings): 52 s on 4 vCPUs (Intel Xeon).", "r²SCAN+U relaxation (36 atoms, 24 k-points, spin-polarised, 16 steps): 2.6 min on 16 vCPUs (Intel Xeon).", "r²SCAN+U single point with band energies, 2 runs (36 atoms, 48 k-points, spin-polarised): 3.4 min (bands at 27 k-points) and 4.9 min (bands at 87 k-points) on 16 vCPUs (Intel Xeon).", "r²SCAN+U finite-difference Γ-point phonons with their ground state (36 atoms, 48 k-points, spin-polarised): 66 min on 16 vCPUs (AMD EPYC).", "r²SCAN+U single point with Berry-phase polarisation, 55 runs (36 atoms, 75 k-points, spin-polarised): 97 s to 8.3 min each on 16 vCPUs, summing to 3.2 h.", "HSE06 single point (36 atoms, 12 k-points, spin-polarised): 30 min on 16 vCPUs (Intel Xeon).", "HSE06 DFPT permittivity and Born charges with their ground state, unfinished (36 atoms, 12 k-points, spin-polarised): 15 h on 32 vCPUs (Intel Xeon).", "PBEsol+U single point, 2 runs (36 atoms, 12 k-points, spin-polarised): 55 to 64 s each on 4 vCPUs (Intel Xeon).", "PBEsol+U single point, 2 runs (36 atoms, 108 k-points, spin-polarised): 60 s to 2.2 min each on 16 vCPUs (Intel Xeon).", "PBEsol+U search for the lowest filling of the orbitals (36 atoms, 4 k-points, spin-polarised, light settings): 71 s on 4 vCPUs (Intel Xeon).", "PBEsol+U single point with band energies, 4 runs (36 atoms, 108 k-points, spin-polarised): from 69 s (bands at 11 k-points) to 4.2 min (bands at 87 k-points) on 16 vCPUs (Intel Xeon), summing to 11 min.", "PBEsol+U DFPT permittivity and Born charges with their ground state (36 atoms, 48 k-points, spin-polarised): 46 min on 32 vCPUs (Intel Xeon).", "PBEsol+U DFPT permittivity and Born charges with their ground state (36 atoms, 192 k-points, further k-points of its own for the field's response, spin-polarised): 22 min on 32 vCPUs (Intel Xeon).", "PBEsol+U relaxation (36 atoms, 48 k-points, spin-polarised, 6 steps): 2.8 min on 16 vCPUs (Intel Xeon).", "Together these used 601 vCPU-hours."]}}